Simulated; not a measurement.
{"material": "Pt(001) on Ga₂O₃(010) (β-gallia structure)", "family": "metal films on oxides and halides", "design": {"metal": "Pt(001)", "substrate": "Ga2O3(010)"}, "interface": "Pt(001) on Ga₂O₃(010) (β-gallia structure)", "metal_structure": "fcc", "model": "A clean film on a clean face, at 0 K. It is strained to a common cell with at least six of its atoms to a layer, and never to a smaller one or a multiple of that, even where the two lattices match, so it usually meets the face at many different sites. The work of adhesion is the work to part them, or twice the metal's surface energy if that is less. The contact angle follows from it by the Young–Dupré equation.", "method": "r²SCAN+rVV10 with PAW at 450 eV, in the DFT code. The learned potential PET-MAD searched for the face's reconstruction and the film's placing, and DFT relaxed the lowest that it found, with the ceramic's lower half held and the film's outer layers rigid. There is no dipole correction. Each material's crystal and surface energy, and an insulator's band edges, were calculated once beforehand, and aren't among this design's timed runs.", "check_against_measurements": {"summary": "The work of adhesion was compared with published wetting, mostly read at second hand (Harding 1970, Ogino 1973, Li 1992, Gladkikh 2015, and others). Nearly all is of liquid drops, whose works were divided by 0.78, the median ratio of the liquids' measured tensions to the calculated surface energies. On 46 pairs, changes were 0.73 J/m² off, against 0.84 for predicting none, but changes of substrate alone were no better than predicting none, and Fe, Co and Ni on silica came out about 1 J/m² too low. So the least change is supported only for a change of metal. A single contact angle, fitted to all pairs, does better, at 0.60. Pairs that reacted in the laboratory were left out, though some are allowed here, such as Ti on MgO. The angle was not scored, and the height and the barrier are unchecked. Three pairs that were found later, on Y₂O₃ and BaTiO₃, were missed by 0.4 to 0.6 J/m², and leave those figures nearly as they are. Only 16 of the listed crystals were compared, so the rest are unchecked, as are films of Sb, Bi and compounds.", "properties": {"work of adhesion": {"bar": "missed, with an error in a change of 0.73 J/m² where at most 0.45 was allowed, and 73% of signs right where 80% were needed", "least_change_taken_as_resolved": "0.8 J/m²"}}, "failed": {"a work of adhesion's change between two substrates": "an error in a change of 0.68 J/m², against a bar of 0.45 and 0.60 for predicting no change"}}, "caution": "Some of these results are doubtful; see the notes after them.", "work_of_adhesion_J_per_m2": 1.86, "work_to_part_J_per_m2": 1.86, "work_to_part_before_sides_relax_J_per_m2": 3.2, "work_to_part_by_PET_MAD_J_per_m2": 1.33, "given_back_as_sides_relax_J_per_m2": {"film": 0.4, "ceramic": 0.94}, "contact_angle_degrees": 105, "metal_surface_energy_J_per_m2": 2.5, "ceramic_surface_energy_mean_of_both_faces_J_per_m2": 2.01, "first_layer_above_highest_ceramic_atom_angstrom": 1.84, "first_layer_to_nearest_ceramic_atom": {"Pt–Ga": {"least_angstrom": 2.42, "mean_angstrom": 2.71, "film_atoms": 18, "film_atoms_near_the_least": 11, "near_means_within_angstrom": 0.35}, "Pt–O": {"least_angstrom": 2.06, "mean_angstrom": 2.45, "film_atoms": 18, "film_atoms_near_the_least": 12, "near_means_within_angstrom": 0.35}}, "in_the_top_angstrom_of_a_cell_of_the_bare_face": "6 O and 4 Ga", "area_angstrom2": 137.4, "film_principal_strains": [0.0137, -0.0227], "angle_as_laid_between_film_shortest_in_plane_bond_and_face_shortest_repeat_degrees": 13.5, "k_mesh": [2, 2, 1], "electron_barrier_with_HSE06_edges_eV": 1.65, "ceramic_HSE06_gap_on_its_mesh_eV": 4.26, "barrier_range_over_the_middle_atoms_eV": 0.82, "barrier_definition": "The bulk's HSE06 conduction edge, lined up on the electrostatic potential at the slab's middle atoms, less the slab's r²SCAN+rVV10 Fermi level. The range is the span of those atoms' line-ups. That span is between single sites of a thin, relaxed slab, and isn't the mean's error. In 173 test designs the innermost atoms alone moved the mean by at most about 0.25 eV.", "bulk_HSE06_and_r2SCAN_edges_seconds_on_16_CPUs": 66, "crystals": ["Ga₂O₃ is indexed in C2/m, with a = 12.210 Å, b = 3.032 Å, c = 5.794 Å, β = 103.8°, as DFT relaxed it."], "structure_relaxed_by_PET_MAD": {"cell_angstrom": [[-2.736, 11.261, 0.0], [-12.202, 0.0, 0.0], [0.0, 0.0, 26.776]], "elements": ["Ga", "Ga", "Ga", "Ga", "Ga", "Ga", "Ga", "Ga", "O", "O", "O", "O", "O", "O", "O", "O", "O", "O", "O", "O", "Ga", "Ga", "Ga", "Ga", "Ga", "Ga", "Ga", "Ga", "O", "O", "O", "O", "O", "O", "O", "O", "O", "O", "O", "O", "Ga", "Ga", "Ga", "Ga", "Ga", "Ga", "Ga", "Ga", "O", "O", "O", "O", "O", "O", "O", "O", "O", "O", "O", "O", "Ga", "Ga", "Ga", "Ga", "Ga", "Ga", "Ga", "Ga", "O", "O", "O", "O", "O", "O", "O", "O", "O", "O", "O", "O", "Ga", "Ga", "Ga", "Ga", "Ga", "Ga", "Ga", "Ga", "O", "O", "O", "O", "O", "O", "O", "O", "O", "O", "O", "O", "Ga", "Ga", "Ga", "Ga", "Ga", "Ga", "Ga", "Ga", "O", "O", "O", "O", "O", "O", "O", "O", "O", "O", "O", "O", "Pt", "Pt", "Pt", "Pt", "Pt", "Pt", "Pt", "Pt", "Pt", "Pt", "Pt", "Pt", "Pt", "Pt", "Pt", "Pt", "Pt", "Pt", "Pt", "Pt", "Pt", "Pt", "Pt", "Pt", "Pt", "Pt", "Pt", "Pt", "Pt", "Pt", "Pt", "Pt", "Pt", "Pt", "Pt", "Pt", "Pt", "Pt", "Pt", "Pt", "Pt", "Pt", "Pt", "Pt", "Pt", "Pt", "Pt", "Pt", "Pt", "Pt", "Pt", "Pt", "Pt", "Pt", "Pt", "Pt", "Pt", "Pt", "Pt", "Pt", "Pt", "Pt", "Pt", "Pt", "Pt", "Pt", "Pt", "Pt", "Pt", "Pt", "Pt", "Pt"], "positions_angstrom": [[-5.7, 4.509, 5.843], [-7.068, 10.14, 5.843], [-7.867, 1.117, 5.842], [-9.235, 6.748, 5.842], [-2.08, 0.945, 5.85], [-3.448, 6.575, 5.85], [-11.49, 4.684, 5.85], [-12.858, 10.314, 5.85], [-4.823, 3.044, 5.566], [-6.191, 8.674, 5.566], [-8.747, 2.581, 5.566], [-10.115, 8.211, 5.566], [-13.172, 4.216, 5.524], [-14.54, 9.847, 5.524], [-0.398, 1.412, 5.524], [-1.765, 7.042, 5.524], [-9.691, 5.052, 5.501], [-11.059, 10.683, 5.501], [-3.879, 0.574, 5.5], [-5.247, 6.205, 5.5], [-11.604, 1.645, 7.02], [-12.972, 7.275, 7.02], [-1.965, 3.984, 7.02], [-3.333, 9.615, 7.02], [-8.916, 3.665, 7.067], [-10.284, 9.295, 7.067], [-4.653, 1.963, 7.068], [-6.021, 7.594, 7.068], [-10.246, 0.399, 7.186], [-11.614, 6.03, 7.186], [-3.324, 5.229, 7.186], [-4.692, 10.86, 7.186], [-6.508, 1.296, 7.074], [-7.876, 6.926, 7.074], [-7.061, 4.332, 7.073], [-8.429, 9.963, 7.073], [-2.647, 2.23, 7.177], [-4.015, 7.861, 7.177], [-10.922, 3.399, 7.177], [-12.29, 9.029, 7.177], [-6.082, 4.481, 8.649], [-7.45, 10.111, 8.649], [-7.489, 1.15, 8.649], [-8.857, 6.78, 8.649], [-2.152, 0.874, 8.649], [-3.52, 6.505, 8.649], [-11.418, 4.756, 8.649], [-12.786, 10.386, 8.649], [-4.843, 3.133, 8.649], [-6.211, 8.763, 8.649], [-8.727, 2.498, 8.649], [-10.095, 8.128, 8.649], [-1.057, 4.171, 8.649], [-2.425, 9.801, 8.649], [-12.513, 1.46, 8.649], [-13.881, 7.09, 8.649], [-9.429, 5.008, 8.649], [-10.797, 10.639, 8.649], [-4.141, 0.622, 8.649], [-5.509, 6.252, 8.649], [-11.477, 1.671, 10.152], [-12.873, 7.31, 10.171], [-2.094, 3.963, 10.16], [-3.418, 9.606, 10.197], [-8.916, 3.703, 10.104], [-10.293, 9.312, 10.149], [-4.647, 1.912, 10.085], [-6.021, 7.568, 10.128], [-10.237, 0.32, 10.178], [-11.61, 5.978, 10.158], [-3.334, 5.322, 10.169], [-4.687, 10.929, 10.182], [-6.481, 1.302, 10.185], [-7.872, 6.999, 10.186], [-7.084, 4.322, 10.174], [-8.457, 9.919, 10.181], [-2.668, 2.189, 10.156], [-4.026, 7.84, 10.193], [-10.91, 3.445, 10.162], [-12.267, 9.074, 10.212], [-6.064, 4.497, 11.72], [-7.471, 10.085, 11.742], [-7.425, 1.14, 11.791], [-8.853, 6.791, 11.759], [-2.15, 0.846, 11.698], [-3.544, 6.516, 11.692], [-11.437, 4.808, 11.666], [-12.765, 10.455, 11.746], [-4.911, 3.104, 11.551], [-6.261, 8.728, 11.663], [-8.637, 2.49, 11.599], [-10.032, 8.182, 11.708], [-1.076, 4.25, 11.693], [-2.394, 9.887, 11.741], [-12.567, 1.49, 11.649], [-13.924, 7.102, 11.705], [-9.398, 5.016, 11.634], [-10.774, 10.642, 11.788], [-4.119, 0.569, 11.672], [-5.534, 6.268, 11.681], [-11.715, 1.776, 13.235], [-12.978, 7.288, 13.278], [-2.02, 4.042, 13.272], [-3.228, 9.717, 13.383], [-8.869, 3.724, 12.967], [-10.269, 9.335, 13.196], [-4.628, 1.943, 12.958], [-6.049, 7.553, 13.097], [-10.16, 0.71, 13.023], [-11.464, 6.225, 13.013], [-3.597, 5.047, 12.999], [-4.674, 10.849, 13.206], [-6.336, 1.258, 13.29], [-7.808, 6.738, 13.266], [-7.026, 3.99, 13.207], [-8.346, 9.715, 13.308], [-2.709, 2.276, 13.052], [-4.051, 7.953, 13.146], [-10.933, 3.46, 13.005], [-12.353, 9.068, 13.247], [-8.685, 18.344, 15.497], [-6.863, 16.398, 15.003], [-6.323, 13.665, 15.199], [-5.197, 11.184, 15.174], [-6.121, 19.099, 15.19], [-11.038, 17.019, 15.129], [-9.154, 14.961, 15.158], [-8.525, 11.957, 15.309], [-9.999, 20.743, 15.11], [-13.934, 17.352, 15.04], [-12.952, 14.954, 15.009], [-12.27, 12.418, 14.945], [-10.76, 10.471, 15.433], [-12.33, 19.374, 15.456], [-4.344, 17.096, 15.117], [-15.778, 14.504, 15.369], [-14.853, 11.973, 15.385], [-16.211, 20.858, 15.129], [-8.17, 20.35, 17.161], [-6.798, 17.646, 17.387], [-5.485, 15.236, 17.296], [-4.309, 12.669, 17.344], [-2.931, 10.025, 17.222], [-10.475, 18.898, 17.389], [-9.179, 16.397, 17.361], [-7.962, 13.935, 17.275], [-6.718, 11.497, 17.277], [-14.25, 20.035, 17.31], [-12.86, 17.591, 17.38], [-11.579, 15.23, 17.153], [-10.502, 12.785, 17.072], [-9.03, 10.153, 17.382], [-16.616, 18.86, 17.247], [-15.216, 16.388, 17.335], [-13.956, 13.857, 17.334], [-12.758, 11.328, 17.359], [-8.647, 18.279, 19.313], [-7.361, 15.776, 19.313], [-6.076, 13.274, 19.313], [-4.79, 10.771, 19.313], [-6.24, 19.53, 19.313], [-11.055, 17.027, 19.313], [-9.769, 14.525, 19.313], [-8.483, 12.023, 19.313], [-9.933, 20.781, 19.313], [-14.748, 18.279, 19.313], [-13.463, 15.776, 19.313], [-12.177, 13.274, 19.313], [-10.891, 10.771, 19.313], [-12.341, 19.53, 19.313], [-4.954, 17.027, 19.313], [-15.87, 14.525, 19.313], [-14.584, 12.023, 19.313], [-16.034, 20.781, 19.313], [-8.086, 20.155, 21.276], [-6.8, 17.653, 21.276], [-5.515, 15.151, 21.276], [-4.229, 12.648, 21.276], [-2.943, 10.146, 21.276], [-10.494, 18.904, 21.276], [-9.208, 16.402, 21.276], [-7.922, 13.899, 21.276], [-6.636, 11.397, 21.276], [-14.188, 20.155, 21.276], [-12.902, 17.653, 21.276], [-11.616, 15.151, 21.276], [-10.33, 12.648, 21.276], [-9.044, 10.146, 21.276], [-16.595, 18.904, 21.276], [-15.309, 16.402, 21.276], [-14.023, 13.899, 21.276], [-12.738, 11.397, 21.276]]}, "structure_relaxed_by_DFT": {"cell_angstrom": [[-2.736, 11.261, 0.0], [-12.202, 0.0, 0.0], [0.0, 0.0, 26.776]], "elements": ["Ga", "Ga", "Ga", "Ga", "Ga", "Ga", "Ga", "Ga", "O", "O", "O", "O", "O", "O", "O", "O", "O", "O", "O", "O", "Ga", "Ga", "Ga", "Ga", "Ga", "Ga", "Ga", "Ga", "O", "O", "O", "O", "O", "O", "O", "O", "O", "O", "O", "O", "Ga", "Ga", "Ga", "Ga", "Ga", "Ga", "Ga", "Ga", "O", "O", "O", "O", "O", "O", "O", "O", "O", "O", "O", "O", "Ga", "Ga", "Ga", "Ga", "Ga", "Ga", "Ga", "Ga", "O", "O", "O", "O", "O", "O", "O", "O", "O", "O", "O", "O", "Ga", "Ga", "Ga", "Ga", "Ga", "Ga", "Ga", "Ga", "O", "O", "O", "O", "O", "O", "O", "O", "O", "O", "O", "O", "Ga", "Ga", "Ga", "Ga", "Ga", "Ga", "Ga", "Ga", "O", "O", "O", "O", "O", "O", "O", "O", "O", "O", "O", "O", "Pt", "Pt", "Pt", "Pt", "Pt", "Pt", "Pt", "Pt", "Pt", "Pt", "Pt", "Pt", "Pt", "Pt", "Pt", "Pt", "Pt", "Pt", "Pt", "Pt", "Pt", "Pt", "Pt", "Pt", "Pt", "Pt", "Pt", "Pt", "Pt", "Pt", "Pt", "Pt", "Pt", "Pt", "Pt", "Pt", "Pt", "Pt", "Pt", "Pt", "Pt", "Pt", "Pt", "Pt", "Pt", "Pt", "Pt", "Pt", "Pt", "Pt", "Pt", "Pt", "Pt", "Pt", "Pt", "Pt", "Pt", "Pt", "Pt", "Pt", "Pt", "Pt", "Pt", "Pt", "Pt", "Pt", "Pt", "Pt", "Pt", "Pt", "Pt", "Pt"], "positions_angstrom": [[-5.7, 4.509, 5.843], [-7.068, 10.14, 5.843], [-7.867, 1.117, 5.842], [-9.235, 6.748, 5.842], [-2.08, 0.945, 5.85], [-3.448, 6.575, 5.85], [-11.49, 4.684, 5.85], [-12.858, 10.314, 5.85], [-4.823, 3.044, 5.566], [-6.191, 8.674, 5.566], [-8.747, 2.581, 5.566], [-10.115, 8.211, 5.566], [-13.172, 4.216, 5.524], [-14.54, 9.847, 5.524], [-0.398, 1.412, 5.524], [-1.765, 7.042, 5.524], [-9.691, 5.052, 5.501], [-11.059, 10.683, 5.501], [-3.879, 0.574, 5.5], [-5.247, 6.205, 5.5], [-11.604, 1.645, 7.02], [-12.972, 7.275, 7.02], [-1.965, 3.984, 7.02], [-3.333, 9.615, 7.02], [-8.916, 3.665, 7.067], [-10.284, 9.295, 7.067], [-4.653, 1.963, 7.068], [-6.021, 7.594, 7.068], [-10.246, 0.399, 7.186], [-11.614, 6.03, 7.186], [-3.324, 5.229, 7.186], [-4.692, 10.86, 7.186], [-6.508, 1.296, 7.074], [-7.876, 6.926, 7.074], [-7.061, 4.332, 7.073], [-8.429, 9.963, 7.073], [-2.647, 2.23, 7.177], [-4.015, 7.861, 7.177], [-10.922, 3.399, 7.177], [-12.29, 9.029, 7.177], [-6.082, 4.481, 8.649], [-7.45, 10.111, 8.649], [-7.489, 1.15, 8.649], [-8.857, 6.78, 8.649], [-2.152, 0.874, 8.649], [-3.52, 6.505, 8.649], [-11.418, 4.756, 8.649], [-12.786, 10.386, 8.649], [-4.843, 3.133, 8.649], [-6.211, 8.763, 8.649], [-8.727, 2.498, 8.649], [-10.095, 8.128, 8.649], [-1.057, 4.171, 8.649], [-2.425, 9.801, 8.649], [-12.513, 1.46, 8.649], [-13.881, 7.09, 8.649], [-9.429, 5.008, 8.649], [-10.797, 10.639, 8.649], [-4.141, 0.622, 8.649], [-5.509, 6.252, 8.649], [-11.474, 1.67, 10.146], [-12.876, 7.309, 10.168], [-2.099, 3.962, 10.156], [-3.427, 9.601, 10.184], [-8.915, 3.707, 10.104], [-10.293, 9.32, 10.151], [-4.645, 1.911, 10.086], [-6.022, 7.565, 10.131], [-10.233, 0.322, 10.157], [-11.614, 5.979, 10.14], [-3.334, 5.321, 10.159], [-4.689, 10.927, 10.166], [-6.481, 1.311, 10.173], [-7.874, 7.002, 10.179], [-7.082, 4.32, 10.167], [-8.462, 9.923, 10.168], [-2.663, 2.188, 10.135], [-4.025, 7.836, 10.173], [-10.915, 3.446, 10.144], [-12.266, 9.075, 10.201], [-6.056, 4.512, 11.713], [-7.474, 10.099, 11.726], [-7.425, 1.146, 11.778], [-8.87, 6.788, 11.748], [-2.159, 0.846, 11.683], [-3.556, 6.512, 11.689], [-11.434, 4.8, 11.647], [-12.751, 10.445, 11.721], [-4.91, 3.114, 11.538], [-6.263, 8.749, 11.641], [-8.632, 2.498, 11.588], [-10.016, 8.203, 11.704], [-1.073, 4.255, 11.674], [-2.381, 9.882, 11.698], [-12.574, 1.479, 11.626], [-13.934, 7.102, 11.687], [-9.395, 5.009, 11.614], [-10.759, 10.643, 11.761], [-4.129, 0.583, 11.645], [-5.549, 6.287, 11.67], [-11.702, 1.753, 13.2], [-12.957, 7.287, 13.24], [-2.029, 4.035, 13.245], [-3.236, 9.685, 13.323], [-8.862, 3.727, 12.965], [-10.257, 9.354, 13.2], [-4.625, 1.954, 12.951], [-6.075, 7.592, 13.1], [-10.149, 0.705, 12.94], [-11.443, 6.24, 12.927], [-3.608, 5.029, 12.949], [-4.671, 10.825, 13.146], [-6.34, 1.295, 13.26], [-7.821, 6.757, 13.241], [-7.031, 4.038, 13.2], [-8.337, 9.786, 13.3], [-2.699, 2.272, 12.996], [-4.059, 7.941, 13.09], [-10.956, 3.448, 12.959], [-12.363, 9.079, 13.214], [-8.65, 18.314, 15.489], [-6.837, 16.364, 14.985], [-6.312, 13.621, 15.173], [-5.132, 11.158, 15.145], [-6.087, 19.072, 15.128], [-11.048, 17.048, 15.115], [-9.139, 14.937, 15.132], [-8.512, 11.952, 15.275], [-9.94, 20.712, 15.064], [-13.914, 17.382, 14.975], [-12.98, 14.953, 14.954], [-12.231, 12.419, 14.85], [-10.742, 10.508, 15.429], [-12.35, 19.414, 15.431], [-4.325, 17.106, 15.068], [-15.798, 14.516, 15.366], [-14.821, 12.01, 15.372], [-16.249, 20.905, 15.06], [-8.127, 20.309, 17.139], [-6.793, 17.621, 17.339], [-5.516, 15.211, 17.255], [-4.312, 12.664, 17.291], [-2.941, 10.038, 17.168], [-10.481, 18.902, 17.313], [-9.201, 16.383, 17.305], [-7.965, 13.904, 17.235], [-6.698, 11.445, 17.242], [-14.286, 20.045, 17.25], [-12.877, 17.589, 17.326], [-11.593, 15.202, 17.097], [-10.486, 12.782, 17.03], [-9.013, 10.118, 17.322], [-16.61, 18.853, 17.186], [-15.231, 16.375, 17.279], [-13.958, 13.871, 17.291], [-12.76, 11.341, 17.29], [-8.656, 18.262, 19.228], [-7.37, 15.76, 19.228], [-6.084, 13.257, 19.228], [-4.798, 10.755, 19.228], [-6.248, 19.513, 19.228], [-11.063, 17.011, 19.228], [-9.778, 14.508, 19.228], [-8.492, 12.006, 19.228], [-9.942, 20.764, 19.228], [-14.757, 18.262, 19.228], [-13.471, 15.76, 19.228], [-12.185, 13.257, 19.228], [-10.899, 10.755, 19.228], [-12.349, 19.513, 19.228], [-4.962, 17.011, 19.228], [-15.879, 14.508, 19.228], [-14.593, 12.006, 19.228], [-16.043, 20.764, 19.228], [-8.095, 20.139, 21.191], [-6.809, 17.636, 21.191], [-5.523, 15.134, 21.191], [-4.237, 12.632, 21.191], [-2.951, 10.129, 21.191], [-10.502, 18.888, 21.191], [-9.217, 16.385, 21.191], [-7.931, 13.883, 21.191], [-6.645, 11.38, 21.191], [-14.196, 20.139, 21.191], [-12.91, 17.636, 21.191], [-11.624, 15.134, 21.191], [-10.338, 12.632, 21.191], [-9.052, 10.129, 21.191], [-16.604, 18.888, 21.191], [-15.318, 16.385, 21.191], [-14.032, 13.883, 21.191], [-12.746, 11.38, 21.191]]}, "notes_on_the_results": {"warnings": ["The first layer's atoms have moved sideways against one another by 0.5 Å in rms, so that layer has turned or rearranged under the rest of the film, and the results are for that structure. In PET-MAD this placing takes 1.33 J/m² to part, against a median of 1.32 for all 16."]}, "run_times": ["search of a film's placings with PET-MAD (192 atoms): 232 s on 16 vCPUs (AMD EPYC).", "r²SCAN+rVV10 relaxation of a slab, 6 runs (72 to 192 atoms): 61 to 1,073 s each on 16 vCPUs (AMD EPYC, Intel Xeon).", "r²SCAN+rVV10 levels of a slab (192 atoms): 116 s on 16 vCPUs (AMD EPYC)."]}